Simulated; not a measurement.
{"formula": "PrIr4B4", "space_group": "P4_2/n", "property": "electric field gradients and quadrupole couplings", "method": {"name": "r²SCAN", "program": "our DFT code", "known_error": "These runs use's own PAW data, which differ from the ground state's."}, "notes": ["The gradients are for atoms at rest. Vzz is the tensor's principal value of largest size. A coupling is the size of eQVzz/h, for the isotope's tabulated quadrupole moment Q (Stone, IAEA, INDC(NDS)-0833, 2021).", "Spin–orbit coupling is left out, which can move the gradients at and beside Ir. In our tests it moved some heavy elements' by next to nothing, and Bi's in Bi₂Se₃ by over half.", "In our tests on five metals of lanthanides with 4f in the core, each relaxed in both codes, our DFT code's and VASP's gradients at atoms other than the lanthanide and Pt differed by up to a quarter, and small ones and their asymmetries by more.", "Any hyperfine field from the 4f moments of Pr is left out.", "The remaining notes are on the crystal's structure and ground state.", "Pr is calculated as trivalent, with its 4f electrons held in the core, so their moment and levels are left out. Its PAW file is pslibrary's, regenerated with an added f projector that was set by agreement with VASP.", "The ground state's values with spin–orbit coupling are our DFT code's without it, plus the changes that VASP finds in r²SCAN, since our DFT code can't add it with our PAW files that hold 4f electrons in the core."], "caution": "Some of these results are doubtful; see the notes after them.", "structure": {"origin_choice": 2, "cell": {"a": 7.688, "c": 3.962}, "sites": [["Pr", "2a", 0.25, 0.25, 0.25], ["Ir", "8g", 0.0905, 0.6409, 0.1426], ["B", "8g", 0.0292, 0.9081, 0.1437]], "relaxed_in": "r²SCAN", "starting_structure": "a calculated one from the Materials Project"}, "values": {"sites": {"Pr": {"Vzz_1e21_V_per_m2": null}, "Ir": {"Vzz_1e21_V_per_m2": -11.8, "asymmetry": 0.76, "Vzz_axis": "towards a neighbouring B", "isotope": "191Ir", "quadrupole_coupling_size_MHz": 232, "highest_NQR_line_MHz": 127}, "B": {"Vzz_1e21_V_per_m2": 1.23, "asymmetry": 0.76, "isotope": "11B", "quadrupole_coupling_size_MHz": 1.21, "highest_NQR_line_MHz": 0.661}}}, "ground_state": {"method": "r²SCAN", "program": "our DFT code", "energy_above_hull_meV_per_atom": 0, "magnetic_order_without_4f_moments": "none"}, "notes_on_the_results": {"notes": ["In 10²¹ V/m², Vzz comes out as +12.9 (asymmetry 0.00) at Pr. That isn't given as a value, since the 4f electrons are frozen as a round shell, which leaves out their own gradient.", "By Löwdin's projections in our DFT code, Ir's d orbitals hold 7.84 electrons, and dxy + dx²−y² − (dxz + dyz)/2 − dz² is +0.11, with z along the axis of Vzz. These counts move charge from anions to cations, so they compare only between sites with like neighbours, and to about 0.03 electron. A positive imbalance makes Vzz more positive, but uneven p orbitals, which aren't counted, often outweigh it.", "The gradient at Ir is less sure than the known error says.", "At B, a coarser mesh of k-points may change the gradient by up to a quarter, or by 0.04 × 10²¹ V/m² where it is small."]}, "run_times": {"this_property": ["Our DFT code, r²SCAN single point with electric field gradients (18 atoms, 784 k-points): 68 s on 4 vCPUs (Intel Xeon).", "Our DFT code, r²SCAN single point with electric field gradients on a coarser k-mesh as a check (18 atoms, 400 k-points): 78 s on 4 vCPUs (Intel Xeon).", "Our DFT code, r²SCAN single point (18 atoms, 400 k-points): 23 s on 16 vCPUs (Intel Xeon).", "Together these used 16 vCPU-minutes."]}}